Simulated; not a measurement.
{"formula": "C18H24Cl2N4O2", "space_group": "P-1", "property": "spin–orbit splittings at the band edges", "method": {"name": "r²SCAN with spin–orbit coupling", "program": "dft", "known_error": "In our tests on 11 semiconductors with no atom heavier than tellurium, r²SCAN's split-off energies were typically 5% under the measured ones (in Carrier and Wei, arXiv:cond-mat/0403409), while its gaps are usually too narrow, and its spin splittings have had only one test against measurement (Sakano et al., arXiv:1205.3005)."}, "notes": ["The bands, and so the gap, were made self-consistent with spin–orbit coupling, with no atom moved.", "The crystal has an inversion, which with time reversal keeps every level twofold, so no band's spins are split.", "Coordinates of k are in the reciprocal axes of the conventional cell.", "The remaining notes are on the crystal's structure and ground state.", "In a crystal of molecules, the gap in r²SCAN+rVV10 was typically 35 to 45% narrower than by G₀W₀ in our tests."], "values": {"r²SCAN_gap_without_the_coupling_eV": 3.87, "r²SCAN_gap_with_the_coupling_eV": 3.87, "valence_top_at": "zone-boundary point k = (0.5, 0, 0.5)", "conduction_bottom_at": "zone-boundary point k = (0.5, 0, 0.5)", "valence_spin_splitting_meV": 0, "valence_spin_splitting_coefficient_α_eV_Å": 0, "conduction_spin_splitting_meV": 0, "conduction_spin_splitting_coefficient_α_eV_Å": 0}, "structure": {"cell": {"a": 6.79, "b": 8.574, "c": 8.668, "alpha": 70.84, "beta": 80.13, "gamma": 70.46}, "sites": [["C", "2i", 0.0203, 0.4542, 0.0898], ["C", "2i", 0.1403, 0.263, 0.1167], ["C", "2i", 0.152, 0.1097, 0.7215], ["C", "2i", 0.1755, 0.1064, 0.5599], ["C", "2i", 0.1751, 0.1669, 0.2909], ["C", "2i", 0.2383, 0.9544, 0.837], ["C", "2i", 0.2814, 0.9543, 0.5163], ["C", "2i", 0.3426, 0.8015, 0.7934], ["C", "2i", 0.3666, 0.7985, 0.6323], ["H", "2i", 0.0099, 0.3567, 0.4125], ["H", "2i", 0.0548, 0.2009, 0.0711], ["H", "2i", 0.0701, 0.2278, 0.7539], ["H", "2i", 0.1106, 0.516, 0.1313], ["H", "2i", 0.1296, 0.532, 0.8373], ["H", "2i", 0.2264, 0.9481, 0.9651], ["H", "2i", 0.271, 0.5443, 0.4423], ["H", "2i", 0.2929, 0.2477, 0.0466], ["H", "2i", 0.3198, 0.4339, 0.6213], ["H", "2i", 0.3364, 0.9102, 0.2817], ["H", "2i", 0.4056, 0.6831, 0.8888], ["H", "2i", 0.4483, 0.6807, 0.5993], ["O", "2i", 0.2076, 0.4854, 0.5458], ["N", "2i", 0.1123, 0.2342, 0.4162], ["N", "2i", 0.2781, 0.9984, 0.3482], ["Cl", "2i", 0.4253, 0.6732, 0.2214]], "relaxed_in": "r²SCAN+rVV10", "starting_structure": "a measured one from the Crystallography Open Database"}, "ground_state": {"method": "r²SCAN+rVV10", "program": "dft", "energy_above_hull_meV_per_atom": 121, "magnetic_order": "none"}, "notes_on_the_results": {"notes": ["Without the coupling, neither edge is a threefold level that lies clear of the other bands, so no split-off energy is given."]}, "run_times": {"this_property": ["r²SCAN single point, 2 runs (50 atoms): 8 s (24 k-points) and 15 s (100 k-points) on 16 vCPUs (AMD EPYC).", "r²SCAN single point with band energies, 2 runs (50 atoms, 24 k-points): 10 s (bands at 38 k-points) and 19 s (bands at 106 k-points) on 16 vCPUs (AMD EPYC).", "r²SCAN+SOC single point with band energies (50 atoms, 24 k-points, with a search for the band edges over many further k-points): 14 s on 16 vCPUs (AMD EPYC).", "Together these used 18 vCPU-minutes."]}}